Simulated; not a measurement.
{"material": "amorphous Sb₃₅Ge₂₅Se₄₀", "family": "infrared chalcogenide glasses", "design": {"base": "Se", "second": "Ge", "second_percent": 25, "third": "Sb", "third_percent": 35, "fourth": null, "fourth_percent": 0}, "nominal_atomic_percent": {"Ge": 25.0, "Sb": 35.0, "Se": 40.0}, "method": "One cell of this glass, which learned potentials quenched from the melt and DFT then relaxed. One cell's values scatter about the glass's. The melts were cooled under a load, which was chosen to bring six trial glasses near their measured densities. So fast a quench leaves more disorder than a real glass has, and the composition may really crystallise or unmix. VASP then calculated the cells in r²SCAN+rVV10 at one k-point, without spin. A cell counts as relaxed if no force is over 0.15 eV/Å. A learned potential proposes how the ions follow a strain or a field, and directions in which it slides are pinned. That can leave one cell's modulus a fifth too high. The moduli are Voigt's averages, an upper bound. Neighbours are counted within 0.4 Å of the sum of their covalent radii but not across four-membered rings, and their means are over the atoms. The mean bond length averages each kind of bond's median. The formation energy is from the elements' crystals and molecules, whose runs had their own cutoff and k-meshes, with no correction. The electrons' responses are plain r²SCAN's. The spectrum is of independent electrons on a finer mesh, with the empty bands raised by HSE06's shift. Tauc's line is fitted where α is 100,000 to 400,000 per cm. The index is at 1550 nm, from that spectrum alone. The index leaves out the defects' absorption, below the Tauc gap or under 0.25 eV in r²SCAN. A nearly gapless cell's index can be a fifth from the others'.", "check_against_measurements": {"summary": "Against measurements on chalcogenide films and glasses, this method's mean error, and its root-mean-square error in a change, were: density 3% low and 4% (32 cases, and 1 with no value); Young's modulus 14% low and 20% (32 cases); index 7% high and 11% (18 cases); dielectric constant κ 4% high and 24% (8 cases, and 2 with no value); Tauc gap 22% low and 29% (27 cases). Over amorphous materials of all sorts, they were 1% high and 2% for 50 bond lengths, and 1% high and 13% for 53 coordination numbers. Between like materials the Tauc gap did no better than predicting no change. There were too few cases to judge dielectric constant κ. No formation energy or thermal conductivity was compared.", "properties": {"density": {"bar": "met", "least_change_taken_as_resolved": "10%"}, "Young's modulus": {"bar": "missed, with an error in a change of 20%, against a bar of 13% and 44% for predicting no change", "least_change_taken_as_resolved": "22%"}, "refractive index": {"bar": "missed, with an error in a change of 11%, against a bar of 3.5% and 22% for predicting no change", "least_change_taken_as_resolved": "13%"}, "mean bond length": {"bar": "missed, with an error in a change of 2.7% among films, against a bar of 2% and 22% for predicting no change", "least_change_taken_as_resolved": "4%"}, "mean coordination number": {"bar": "missed, with an error in a change of 13% (15% among films), against a bar of 10% and 69% for predicting no change", "least_change_taken_as_resolved": "17%"}}, "failed": {"Tauc gap, between like materials": "an error in a change of 29%, against a bar of 9% and 24% for predicting no change"}}, "atoms_in_the_cell": {"Ge": 26, "Sb": 36, "Se": 41}, "density_g_per_cm3": 5.189, "youngs_modulus_gpa": 26.059, "mean_coordination": 2.893, "mean_bond_length_angstrom": 2.604, "formation_energy_ev_per_atom": -0.065, "refractive_index": 4.004, "tauc_gap_ev": 0.87, "bulk_modulus_gpa": 20.018, "shear_modulus_gpa": 10.155, "electronic_dielectric_constant": 13.549, "hse06_gap_between_levels_at_gamma_ev": 0.951, "failures": [], "structure_from_the_learned_potential": {"cubic_cell_side_angstrom": 14.427, "positions_angstrom": {"Ge": [[1.944, 6.532, 8.523], [1.163, 5.545, 11.89], [7.888, 12.37, 7.942], [11.061, 0.228, 9.195], [4.17, 3.08, 11.326], [10.606, 11.193, 10.559], [3.448, 9.534, 1.228], [8.212, 2.5, 10.055], [10.457, 1.913, 10.851], [14.105, 10.142, 0.609], [3.274, 1.027, 3.483], [9.595, 12.178, 2.333], [9.127, 9.322, 9.809], [12.081, 13.604, 13.006], [2.245, 7.477, 0.852], [1.484, 9.32, 12.396], [6.762, 10.49, 1.73], [3.678, 3.905, 0.672], [8.467, 8.757, 2.144], [10.491, 5.551, 4.477], [6.784, 0.964, 6.127], [5.369, 12.654, 8.48], [7.493, 7.065, 3.57], [14.388, 11.125, 5.317], [10.627, 9.133, 3.25], [13.158, 13.32, 9.309]], "Sb": [[9.15, 4.063, 8.001], [2.424, 8.45, 6.678], [4.86, 9.455, 10.476], [12.426, 3.142, 13.494], [3.121, 10.499, 3.722], [7.142, 3.625, 5.89], [6.912, 2.096, 13.337], [6.396, 0.847, 8.79], [11.025, 6.767, 14.318], [5.454, 4.618, 13.156], [1.207, 4.2, 7.27], [5.819, 6.767, 7.805], [10.054, 6.023, 11.429], [2.874, 12.714, 11.475], [5.056, 3.36, 8.769], [4.058, 6.203, 5.577], [11.3, 9.735, 5.812], [9.025, 3.412, 3.694], [1.525, 2.981, 11.288], [0.769, 14.069, 7.681], [3.079, 7.181, 12.779], [4.869, 13.521, 0.78], [4.902, 3.006, 2.891], [1.305, 2.765, 14.282], [4.446, 14.142, 5.559], [0.046, 5.594, 4.952], [8.879, 13.684, 5.752], [5.344, 12.234, 3.33], [5.007, 9.558, 7.591], [10.35, 1.494, 7.001], [0.46, 3.439, 2.969], [6.687, 1.136, 1.678], [12.751, 0.032, 2.78], [12.064, 4.052, 10.715], [7.497, 5.067, 10.414], [13.824, 2.259, 8.483]], "Se": [[5.462, 12.029, 10.921], [2.073, 10.921, 14.201], [4.032, 6.269, 9.734], [1.871, 10.563, 10.359], [2.546, 0.053, 1.4], [13.596, 13.71, 0.4], [13.901, 13.982, 11.504], [10.171, 0.05, 2.46], [1.458, 11.439, 7.094], [13.731, 8.854, 5.411], [11.639, 6.851, 2.72], [0.261, 8.073, 1.909], [4.796, 0.948, 12.287], [13.644, 9.038, 12.772], [8.627, 11.253, 4.298], [10.354, 0.887, 13.053], [10.64, 7.554, 9.376], [7.626, 5.059, 2.268], [7.332, 8.658, 11.178], [8.023, 12.157, 0.546], [10.954, 11.495, 12.881], [12.168, 5.319, 6.174], [3.261, 2.577, 7.004], [2.663, 14.35, 9.484], [0.957, 11.91, 3.301], [8.711, 7.858, 14.371], [8.852, 6.983, 5.537], [12.469, 2.632, 2.465], [14.282, 5.127, 13.982], [12.246, 12.177, 5.481], [10.258, 4.287, 0.015], [3.178, 5.752, 2.137], [8.444, 10.029, 7.643], [9.256, 13.135, 9.902], [12.556, 11.004, 9.245], [0.172, 6.873, 10.104], [5.407, 7.986, 4.215], [12.782, 1.49, 6.171], [5.463, 9.51, 14.389], [1.169, 1.494, 4.537], [11.528, 10.868, 1.817]]}}, "structure_relaxed_by_dft": {"cubic_cell_side_angstrom": 14.491, "positions_angstrom": {"Ge": [[1.743, 6.487, 8.393], [1.16, 5.59, 11.894], [7.94, 12.529, 8.063], [11.168, 0.201, 9.284], [4.245, 3.224, 11.504], [10.652, 11.291, 10.648], [3.392, 9.586, 1.252], [8.234, 2.33, 10.003], [10.496, 1.912, 10.895], [14.025, 9.888, 0.643], [3.284, 0.895, 3.34], [9.695, 12.172, 2.405], [9.155, 9.411, 9.936], [12.176, 13.72, 13.11], [2.297, 7.449, 0.872], [1.488, 9.358, 12.528], [6.862, 10.486, 1.582], [3.678, 3.928, 0.685], [8.537, 8.747, 2.07], [10.523, 5.625, 4.559], [6.841, 0.986, 6.172], [5.403, 12.896, 8.596], [7.516, 7.167, 3.6], [14.453, 11.181, 5.435], [10.734, 9.071, 3.15], [13.327, 13.449, 9.379]], "Sb": [[9.057, 4.078, 8.059], [2.322, 8.476, 6.6], [4.893, 9.565, 10.487], [12.354, 3.185, 13.581], [3.219, 10.586, 3.739], [7.139, 3.645, 5.931], [7.083, 2.318, 13.513], [6.236, 1.006, 8.805], [11.001, 6.862, 14.07], [5.511, 4.766, 13.369], [1.554, 4.229, 6.869], [5.737, 6.953, 7.846], [9.931, 6.028, 11.465], [3.029, 12.772, 11.773], [4.813, 3.521, 8.908], [4.144, 6.229, 5.578], [11.206, 9.911, 5.666], [9.048, 3.524, 3.754], [1.592, 2.99, 11.422], [1.0, 14.414, 7.782], [3.088, 7.216, 12.828], [5.055, 13.524, 0.63], [4.882, 2.921, 2.856], [1.267, 2.861, 14.373], [4.514, 14.125, 5.512], [14.31, 5.661, 4.995], [8.995, 13.86, 5.903], [5.574, 12.184, 3.168], [4.844, 9.657, 7.539], [10.64, 1.517, 7.045], [0.332, 3.569, 2.923], [6.738, 1.148, 1.68], [12.771, 0.067, 2.858], [12.009, 4.119, 10.822], [7.182, 4.76, 10.22], [14.179, 2.54, 8.304]], "Se": [[5.607, 12.077, 10.98], [1.831, 10.925, 14.393], [3.844, 6.374, 9.662], [1.909, 10.723, 10.589], [2.683, 14.398, 1.234], [13.627, 13.754, 0.505], [13.975, 14.131, 11.637], [10.197, 0.016, 2.475], [1.383, 11.343, 7.271], [13.679, 8.948, 5.351], [11.729, 6.777, 2.823], [0.296, 7.939, 1.978], [5.12, 1.092, 12.273], [13.719, 8.887, 12.815], [8.704, 11.183, 4.338], [10.395, 0.901, 13.137], [10.725, 7.661, 9.554], [7.547, 5.116, 2.37], [7.306, 8.643, 11.193], [8.175, 12.2, 0.524], [11.082, 11.597, 12.962], [12.12, 5.016, 6.243], [3.355, 1.413, 6.956], [2.782, 14.452, 9.885], [1.054, 12.008, 3.44], [8.648, 7.888, 14.324], [8.897, 7.111, 5.557], [12.41, 2.678, 2.542], [14.32, 5.187, 13.981], [12.308, 12.282, 5.434], [10.261, 4.391, 0.057], [3.268, 5.771, 2.199], [8.508, 10.183, 7.79], [9.292, 13.249, 10.038], [12.6, 11.147, 9.321], [0.106, 6.907, 10.148], [5.442, 8.12, 4.263], [13.156, 1.182, 6.244], [5.361, 9.647, 14.382], [1.149, 1.516, 4.273], [11.642, 10.884, 1.777]]}}, "run_times": ["melt and quench on a learned NEP in LAMMPS, and an anneal on PET-MAD-S 1.6, 6 runs (97 to 103 atoms): 1,069 to 1,158 s each on 4 vCPUs (AMD EPYC).", "r²SCAN+rVV10 relaxation in VASP, 6 runs (97 to 103 atoms): 406 to 969 s each on 16 vCPUs (AMD EPYC, Intel Xeon).", "r²SCAN response to a field in VASP, with no result, 2 runs: 145 to 5,416 s each on 16 vCPUs (Intel Xeon).", "r²SCAN+rVV10 elastic constants in VASP, 6 runs (97 to 103 atoms): 554 to 1,429 s each on 16 vCPUs (AMD EPYC, Intel Xeon).", "HSE06 levels in VASP, 4 runs (97 to 103 atoms): 136 to 205 s each on 16 vCPUs (AMD EPYC, Intel Xeon).", "r²SCAN optical spectrum in VASP, 4 runs (97 to 103 atoms): 341 to 523 s each on 16 vCPUs (AMD EPYC, Intel Xeon).", "r²SCAN response to a field in VASP, 2 runs (103 atoms): 1,503 to 2,005 s each on 16 vCPUs (AMD EPYC).", "r²SCAN+rVV10 force constants in VASP, 2 runs (103 atoms): 646 to 710 s each on 16 vCPUs (AMD EPYC)."]}